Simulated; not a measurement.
{"formula": "NaZnInF4", "space_group": "P2_1/m", "property": "orbital make-up of the electronic states", "method": {"name": "r²SCAN, with Löwdin's projections of the states", "program": "our DFT code", "known_error": "In our tests on 61 crystals, our DFT code and VASP agreed within 0.05 eV on a centre and 1 point on a share nine times in ten, but another choice of orbitals often changes a share by 10 to 60% of itself, and typically moves a centre by 0.1 eV, or by 0.3 for an early metal's d and 0.7 for a metal's p."}, "notes": ["Our DFT code projects the states on free atoms' orbitals, made orthogonal by Löwdin's method, and our own script averages over energy, so counts and shares are approximate.", "A shell's centre is the mean energy of the middle 80% of its filled states, over all its element's atoms, and its marks are the means around their 10% and 90% points. Its count includes its share of the bonds, so a formally empty shell has one too.", "What a shell has below the lowest energy that is counted, as in the 2s bands of N, O and F, is left out, so its count can be short.", "In our tests against measurement (in arXiv:1505.05245 and arXiv:2007.11150), r²SCAN put the d states of Zn and Cd 1.6 to 3.2 eV too high.", "Energies are from the valence-band top, and states are counted down to −12 eV, or −17 for Zn 3d and In 5s. A shell may have gaps between its marks, so its centre is a mean and needn't be a level. Weight in a distant band can pull a mark far out, and the centre too.", "The shares of the highest filled and the lowest empty state are means over any states that are degenerate with them. Those within 0.3 eV can differ, since a flatter band nearby can outweigh that state.", "These states are calculated without spin–orbit coupling, which would split In 5p.", "The remaining notes are on the crystal's structure and ground state.", "The gap of a halide in r²SCAN is typically 25 to 35% too narrow, by our tests."], "caution": "Some of these results are doubtful; see the notes after them.", "structure": {"cell": {"a": 5.039, "b": 5.346, "c": 7.745, "beta": 95.01}, "sites": [["Na", "2e", 0.2179, 0.25, 0.4756], ["Zn", "2e", 0.7176, 0.25, 0.1379], ["In", "2e", 0.8102, 0.25, 0.8229], ["F", "2e", 0.3628, 0.25, 0.2034], ["F", "2e", 0.6441, 0.25, 0.5754], ["F", "4f", 0.1009, 0.0068, 0.7142]], "relaxed_in": "r²SCAN", "starting_structure": "a calculated one from the Alexandria database"}, "values": {"filled_shells": {"Zn 3d": {"electrons_per_atom": 9.9, "centre_eV": -4.88, "lower_mark_eV": -5.8, "upper_mark_eV": -2.9}, "In 5s": {"electrons_per_atom": 1.2, "centre_eV": -2.57, "lower_mark_eV": -6.2, "upper_mark_eV": -0.2}, "In 5p": {"electrons_per_atom": 1.0, "centre_eV": -2.53, "lower_mark_eV": -5.2, "upper_mark_eV": -0.2}, "F 2p": {"electrons_per_atom": 5.7, "centre_eV": -3.48, "lower_mark_eV": -5.6, "upper_mark_eV": -2.4}}, "shares_within_0.3_eV_of_the_valence_band_top_percent": {"In 5s": 40, "F 2p": 23, "In 5p": 20, "Zn 3d": 3, "the rest": 14}, "shares_within_0.3_eV_of_the_conduction_band_bottom_percent": {"In 5p": 39, "F 2p": 9, "In 5s": 9, "the rest": 43}, "shares_of_the_highest_filled_state_percent": {"In 5s": 52, "In 5p": 19, "F 2p": 15, "Zn 3d": 3, "the rest": 10}, "shares_of_the_lowest_empty_state_percent": {"In 5p": 16, "In 5s": 9, "F 2p": 5, "the rest": 70}}, "ground_state": {"method": "r²SCAN", "program": "our DFT code", "energy_above_hull_meV_per_atom": 43, "magnetic_order": "none"}, "notes_on_the_results": {"notes": ["The rest of the states lies in shells that aren't named, such as most elements' outer s, or in no orbital, as between the atoms. At the conduction-band bottom it is so large that the named shells are a poor description. Most metals' empty p shells aren't projected on, so their neighbours' counts and shares take in part of that weight."]}, "run_times": {"this_property": ["Our DFT code, r²SCAN single point with density of states (14 atoms, 100 k-points, 847-point k-mesh for the density of states): 14 s on 16 vCPUs (AMD EPYC)."]}}